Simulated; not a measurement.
{"formula": "Ca4HoO(BO3)3", "space_group": "Cm", "property": "Pockels effect", "method": {"name": "r²SCAN perturbation theory for χ⁽²⁾, the Raman tensors, the Born charges and the vibrations at Γ, in a clamped cell at 0 K and at low optical frequency", "program": "Our DFT code, with our own scripts for combining those by Veithen, Gonze and Ghosez's formula", "known_error": "In our tests on ten bulk crystals with gaps over 1.5 eV in r²SCAN, a main entry was typically 16% from the measured one and 0.6 to 1.3 times it, but three or four times off against films of AlN and GaN, and other entries were rougher."}, "notes": ["r is in Voigt's notation, with x along a, y along b and z normal to both. Symmetry gives the entries that aren't listed, and all change sign in the inverted crystal.", "Each largest value is over all polarisations of the light and directions of the field. The field's sense, which isn't given, is the one that makes r positive, and its parts' signs follow that.", "A field E changes the refractive index n by −n³rE/2.", "The electrons' and the ions' parts are given for the six largest entries only.", "The tests that give the known error had no compound of Ho.", "The remaining notes are on the crystal's structure and ground state.", "Ho is calculated as trivalent, with its 4f electrons held in the core, so their moment and levels are left out. Its PAW file is pslibrary's, regenerated with an added f projector that was set by agreement with VASP.", "The gap in r²SCAN is usually too narrow, but the 4f levels that are left out, above all Pr's and Tb's, can really lie inside a wide gap, and make the real one narrower still."], "structure": {"cell": {"a": 8.05, "b": 15.956, "c": 3.514, "beta": 101.18}, "sites": [["Ca", "4b", 0, 0.1119, 0], ["Ca", "4b", 0.1198, 0.317, 0.324], ["Ho", "2a", 0.3619, 0, 0.6757], ["B", "2a", 0.7306, 0, 0.3717], ["B", "4b", 0.3078, 0.1936, 0.7534], ["O", "2a", 0.1912, 0, 0.0971], ["O", "2a", 0.556, 0, 0.2751], ["O", "4b", 0.1487, 0.1731, 0.5569], ["O", "4b", 0.3172, 0.4253, 0.42], ["O", "4b", 0.331, 0.2679, 0.9529], ["O", "4b", 0.4432, 0.14, 0.7471]], "relaxed_in": "r²SCAN", "starting_structure": "a calculated one from the Open Quantum Materials Database"}, "values": {"largest_r_pm_per_V": 2.14, "largest_n3r_pm_per_V": 11.4, "largest_n3r_over_the_permittivity_along_the_field_pm_per_V": 1.08, "of_the_largest_r": {"light_polarised": "at θ = 41° from z and φ = 0° from x", "field": "at θ = 41° from z and φ = 0° from x", "electrons_part_pm_per_V": 0.86, "ions_part_pm_per_V": 1.28, "clamped_permittivity_along_the_field": 10.7, "vibrations_that_give_most": [{"frequency_cm-1": 112, "part_pm_per_V": 0.42, "kinetic_energy": "58% on Ca and 32% on O"}, {"frequency_cm-1": 383, "part_pm_per_V": 0.35, "kinetic_energy": "97% on O"}, {"frequency_cm-1": 254, "part_pm_per_V": 0.25, "kinetic_energy": "71% on O, 17% on Ca and 11% on B"}]}, "of_the_largest_n3r_over_the_permittivity": {"light_polarised": "at θ = 43° from z and φ = 0° from x", "field": "at θ = 49° from z and φ = 0° from x", "refractive_index": 1.75, "r_pm_per_V": 2.11, "electrons_part_pm_per_V": 0.86, "ions_part_pm_per_V": 1.26, "clamped_permittivity_along_the_field": 10.5, "vibrations_that_give_most": [{"frequency_cm-1": 112, "part_pm_per_V": 0.4, "kinetic_energy": "58% on Ca and 32% on O"}, {"frequency_cm-1": 383, "part_pm_per_V": 0.29, "kinetic_energy": "97% on O"}]}, "r_pm_per_V": {"r62": -1.43, "r33": 1.03, "r21": -1.02, "r42": -0.97, "r31": 0.95, "r11": 0.93, "r53": 0.73, "r13": 0.73, "r23": -0.65, "r51": 0.45}, "electrons_parts_pm_per_V": {"r62": -0.76, "r33": 0.28, "r21": -0.77, "r42": -0.49, "r31": 0.39, "r11": 0.28}, "ions_parts_pm_per_V": {"r62": -0.67, "r33": 0.75, "r21": -0.25, "r42": -0.49, "r31": 0.57, "r11": 0.64}, "refractive_indices_for_light_polarised": {"at θ = 27° from z and φ = 180° from x": 1.716, "along b": 1.747, "at θ = 63° from z and φ = 0° from x": 1.754}}, "ground_state": {"method": "r²SCAN", "program": "our DFT code", "energy_above_hull_meV_per_atom": 5, "magnetic_order_without_4f_moments": "none"}, "notes_on_the_results": {"notes": ["The electrons' response keeps r²SCAN's own gap, which is about 5.1 eV on its k-mesh, though a mesh can miss the band edges. The cell is clamped, as above its acoustic resonances, so the part that a piezoelectric strain adds is left out.", "The product n³r is largest for about the same light and field as r."]}, "run_times": {"this_property": ["Our DFT code, r²SCAN DFPT Raman tensors and χ⁽²⁾ with their ground state (18 atoms, 20 k-points, 24-point k-mesh for the field's response in a reduced basis): 4.7 min on 16 vCPUs (AMD EPYC).", "Our DFT code, r²SCAN DFPT Γ-point phonons, permittivity and Born charges with their ground state (18 atoms, 48 k-points): 8.1 min on 16 vCPUs (AMD EPYC).", "Together these used 3.4 vCPU-hours."]}}